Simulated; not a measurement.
{"formula": "SrCuAgGe2", "space_group": "I-4m2", "property": "orbital make-up of the electronic states", "method": {"name": "r²SCAN, with Löwdin's projections of the states", "program": "our DFT code", "known_error": "In our tests on 61 crystals, our DFT code and VASP agreed within 0.05 eV on a centre and 1 point on a share nine times in ten, but another choice of orbitals often changes a share by 10 to 60% of itself, and typically moves a centre by 0.1 eV, or by 0.3 for an early metal's d and 0.7 for a metal's p."}, "notes": ["Our DFT code projects the states on free atoms' orbitals, made orthogonal by Löwdin's method, and our own script averages over energy, so counts and shares are approximate.", "A shell's centre is the mean energy of the middle 80% of its filled states, over all its element's atoms, and its marks are the means around their 10% and 90% points. Its count includes its share of the bonds, so a formally empty shell has one too.", "Energies are from the Fermi level, and states are counted down to −12 eV, or −17 for Ge 4s and Ge 4p. A shell may have gaps between its marks, so its centre is a mean and needn't be a level. Weight in a distant band can pull a mark far out, and the centre too.", "Densities of states are of both spins, and are converged to about 5%, except beside narrow peaks and in dips. Those at the Fermi level are averaged over about 0.1 eV, so beside a steep edge they take in its tail.", "The rest of the states lies in shells that aren't named, such as most elements' outer s, or in no orbital, as between the atoms. Most metals' empty p shells aren't projected on, so their neighbours' counts and shares take in part of that weight.", "The empty d shell of Sr is projected on for the shares, and not for the counts.", "The d shell of Sr is wide enough to take in part of the neighbours' states, so its weight at the Fermi level can be too high."], "values": {"filled_shells": {"Cu 3d": {"electrons_per_atom": 9.8, "centre_eV": -2.91, "lower_mark_eV": -3.4, "upper_mark_eV": -1.9}, "Ag 4d": {"electrons_per_atom": 9.8, "centre_eV": -5.35, "lower_mark_eV": -6.0, "upper_mark_eV": -3.9}, "Ge 4s": {"electrons_per_atom": 1.6, "centre_eV": -8.63, "lower_mark_eV": -10.3, "upper_mark_eV": -2.8}, "Ge 4p": {"electrons_per_atom": 3.4, "centre_eV": -2.71, "lower_mark_eV": -6.2, "upper_mark_eV": -0.6}}, "states_at_the_fermi_level_per_eV_per_atom": 0.3, "mean_states_per_eV_per_atom_in_ranges_from_the_fermi_level": {"−1.5 to 0 eV": 0.49, "−0.3 to 0 eV": 0.32, "0 to 0.3 eV": 0.3, "0 to 1.5 eV": 0.23}, "shares_at_the_fermi_level_percent": {"Ge 4p": 55, "Sr 4d": 17, "Cu 3d": 9, "Ag 4d": 5, "Ge 4s": 5, "the rest": 9}, "states_at_the_fermi_level_per_eV_per_atom_of_its_element": {"Sr 4d": 0.26, "Cu 3d": 0.13, "Ag 4d": 0.079, "Ge 4s": 0.038, "Ge 4p": 0.41}}, "structure": {"cell": {"a": 4.367, "c": 10.502}, "sites": [["Sr", "2a", 0, 0, 0], ["Cu", "2c", 0, 0.5, 0.25], ["Ag", "2d", 0, 0.5, 0.75], ["Ge", "4e", 0, 0, 0.3809]], "relaxed_in": "r²SCAN", "starting_structure": "a calculated one from the Open Quantum Materials Database"}, "ground_state": {"method": "r²SCAN", "program": "our DFT code", "energy_above_hull_meV_per_atom": 34, "magnetic_order": "none"}, "notes_on_the_results": {"notes": ["Within 1.5 eV of the Fermi level the density of states, per eV and atom and averaged over about 0.1 eV, is highest (0.63) at −1.05 eV. It stays above half of that from −2.33 to −0.12 eV, which reaches beyond those 1.5 eV. Within 1.5 eV of the Fermi level it is lowest (0.13) at the upper end of that range."]}, "run_times": {"this_property": ["Our DFT code, r²SCAN single point with density of states, 2 runs (5 atoms, 9×9×9 k-mesh, 16×16×16 k-mesh for the density of states): 59 to 63 s each on 4 vCPUs (AMD EPYC).", "Of these, the runs added for the analysis of the shells (methods run: r²SCAN) used 4.2 vCPU-minutes.", "Of these, the runs added for the analysis of the Fermi level (methods run: r²SCAN) used 3.9 vCPU-minutes.", "A calculation may also rest on runs that weren't added for it."]}}